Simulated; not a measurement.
{"film": "amorphous In–La oxide (In:La = 5:1)", "defect": "one added H", "series": "Added H atoms in amorphous In–La oxide (In:La = 5:1), from site to site", "method": "Plane-wave PAW DFT in our DFT code, at the one k-point (¼, ¼, ¼) and at the film's own fixed lattice. r²SCAN found the structures, with the middle of a smooth cutoff at 330 eV in the searches and then at 540 eV. HSE06, DD-PBE0 and HISS are single points at those structures, at 510 eV. DD-PBE0 has 1/ε∞ = 0.245 of exact exchange, by the film's calculated ε∞, and HISS is a double range-separated hybrid. An even number of electrons was relaxed without spin, and then tested for a lower magnetic state in r²SCAN, but in the hybrids only at saddles with a narrow gap. \"HSE06, relaxed\" is no single point, but has each structure converged again in HSE06. At each charge DFT relaxed starting structures about the site, and for a full shell that stayed there a learned potential proposed more. The lowest form at the site was taken, which needn't be the lowest in the cell. Where hops were searched, it then settled, step by step, into any lower minimum that it reaches with its electrons kept, either over less than 0.2 eV or, if that minimum is no hop away, by a way no higher than its lowest hop. Values are for the settled form unless they say otherwise. H was searched throughout one sphere, of radius 3.5 Å about an O, so its forms lie at different places. At +1 it's a hydroxyl. At −1 it was searched as H⁻ on metal, and separately as a hydroxyl beside two electrons that metals trap within 4.2 Å of the H, and a level takes the lower of those in each method unless it says otherwise. That second search mostly began by drawing two metals together as the O between them made way, or by making room for a lone pair on any Sn, Sb or Ge. It had no learned potential, hops or settling, so how fast its form arises is unknown, and charge 0 wasn't started from it. A hop moves an O or H by over 1.5 Å to another site, or changes what an H is bonded to. It keeps any trapped electrons at every minimum and saddle on its way, and in r²SCAN has a barrier back of at least 0.15 eV. Its barrier is r²SCAN's highest saddle over the start, with no zero-point energy or correction for images. Where it has several, those within 0.1 eV of that one were tested too, and some lower ones, as where its prefactor is large. Its rate adds the waiting time over any of them that lengthens the wait by a quarter or more in some method. An untested one may still be the slowest. A rate is along that one way, and counts no time in any minimum but the start. A hop's end may fall further. A single hop may be undone, so these aren't the activation energies of diffusion. Climbing-image nudged elastic bands (NEBs) ran towards the likeliest neighbouring minima. A saddle was sought at each hump, and any that converged was relaxed down both sides, until saddles, or NEBs with no hump, joined the two ends, or a few rounds had run. The lowest hops found are given, with each sort of end in turn. Rates are from harmonic transition-state theory with quantum modes and no thermal expansion, times Skodje and Truhlar's tunnelling factor for a parabolic barrier. A prefactor is one saddle's rate divided by exp(−barrier/kT), so it includes the zero-point energy, which the barrier leaves out. Every method's rate has r²SCAN's prefactor, in which any other mode within 15 cm⁻¹ of zero counts as 15. The modes are the whole cell's, at the lower cutoff. Structures and charges are r²SCAN's. A metal counts as bonded to O and to H within 2.65 and 2.45 Å for In and 3.2 and 2.9 Å for La. A bond to O is broken or made if it passes that by 0.15 Å on both sides. Coordinates are in Å from the O, the vacant site, the H or the middle of two H.", "film's_making": "The film is modelled by 6 cubic and periodic cells of 150 atoms, with no surface and no hydrogen of their own. They're fully oxidised (In at +3, La at +3), so no cation dopes them, and they have no carriers. A learned potential cooled each from a melt, at 30 K/ps from 1,900 to 700 K, at no pressure. Its cations began mixed at random, and cells so small can't show whether they would separate. r²SCAN relaxed the cells to zero pressure, though a cube keeps a shear stress, mostly of 1 to 2 GPa, and aged them: it put a vacancy (neutral, and +2) or a proton at each O, or a hydride beside each metal atom, relaxed, undid that and relaxed again, and kept forms that were over 0.04 eV lower with no O–O or metal–metal bond. A wider search can still find lower ones. A sputtered or ALD film isn't made so, and its structure may differ.", "known_errors": "A random sample of defects was repeated, across some tens of amorphous oxides of In or Sn with various other cations. At the same structures, 55 r²SCAN barriers differed in VASP by 0.04 eV (root mean square; 5% of their mean). Against the RPA at the same structures, 227 barriers differed by 14% of their mean in r²SCAN, 8% in HSE06, 7% in DD-PBE0 and 18% in HISS (root mean squares). On average r²SCAN's were 7% lower, and HISS's 7% higher. The following tests are of the same methods in amorphous In–Ga–Zn oxides, and not in this film. At 34 sites r²SCAN's search was repeated with twice the effort and another seed. Of their 50 lowest barriers, 37 stayed within 0.05 eV. The rest moved by a median of 24%, and three several-fold, mostly as the defect began in another form. At the full cutoff and with opposite finite differences, 12 hops' r²SCAN prefactors moved by 0.08 of a decade (root mean square; 20%), but the harmonic approximation itself wasn't tested. Converged again in cells eight times as large, in r²SCAN at the lower cutoff, 61 barriers moved by 0.10 eV (root mean square; 12% of their mean), and most where the defect rearranges the film widely. Nine more had saddles whose filled level lay over r²SCAN's conduction edge or within 0.3 eV of it, and at least four of those ionised. Even with their electrons kept at the defect, the nine fell by 25% on average (17% in HSE06 at those structures), and two by over 75%. ", "lab_check": "Nothing that this method gives for defects in this film has been checked against measurements. Against six measured amorphous oxides with Sn or Mg, HSE06's gaps were on average 31% too narrow, and HISS's and DD-PBE0's 12 and 15% off (root mean squares). What follows is of the same method in oxides of In, Ga and Zn alone. We found no measurement of single hops in a film, or of H⁻'s, so only H⁺'s long-range diffusion was tested. For H⁺ in crystalline In₂O₃, HSE06's diffusivity at 450 °C was 6 times the measured one, within our bar of 30 times, but its activation energy was 44% (0.21 eV) too high, which misses our bar of 25%. In amorphous InGaZnO₄, HSE06's diffusivity (a geometric mean of eight cells) was off from four measured ones by a factor of 12 (from the logarithms' root mean square), within the bar of 30, being about 12 times too low at 100 °C and 19 times too high at 400. Its activation energy was 54% (0.44 eV) over the slope through those four, which misses the bar of 25%, and the other methods' were 46 to 68% over. The search was widened after the first comparison, in which HSE06 had a factor of 14 and 61%. In crystalline ZnO, where we set no bar as measured slopes disagree, HSE06's diffusivity at 300 °C was about 85 times two measured ones, which traps may lower. Models of films' anneals and transistors' drift that were built on like calculations have missed their tests against measurements.", "cell": {"atoms": "In50 La10 O90", "side_Å": 12.73, "film's_density_g/cm³": 6.82}, "site": "cell 6, site 76, an O that was chosen at random, apart from its cell's others", "charges": [{"charge": "+1", "start": {"hydrogen_is": "a hydroxyl", "hydrogen": [{"nearest_O_Å": 1.016, "next_O_Å": 1.58, "between_those_O_Å": 2.59, "nearest_O's_metals": "In at 2.15 Å (5 O), In at 2.28 Å (6 O), In at 2.29 Å (6 O)", "Bader_charge_e": 0.63}]}, "search": "36 relaxations at neighbouring places, 57 NEBs and 68 saddles", "hops": [{"hop": "the proton moves to another O", "saddles_on_the_way": 2, "at_the_highest": "H turns on its O", "H_moves_Å": [3.15], "film's_change": {"furthest_move": "O by 0.85 Å", "move_over_0.5_Å": "1 O", "bonds_broken": "2 In–O", "bonds_made": "1 La–O"}, "saddle": {"its_unstable_mode_moves_most": "H", "hydrogen": [{"nearest_O_Å": 0.963, "next_O_Å": 2.24, "between_those_O_Å": 2.84, "nearest_O's_metals": "In at 2.11 Å (5 O), In at 2.20 Å (6 O)", "Bader_charge_e": 0.55}], "atoms_within_3.5_Å_of_the_moving_H_xyz": "H 0.00 0.00 0.00; O -0.35 -0.74 0.51; O 0.05 -0.13 -2.24; O 2.22 0.45 0.28; In -1.58 0.93 -1.37; In 1.68 -1.57 0.62; In -1.91 -2.06 0.00; O -2.30 1.80 0.54; O -0.28 2.79 -1.10; In 1.70 2.54 -0.20; O -2.80 -0.82 -1.49; In 2.21 -0.09 -2.44; O 1.57 -0.95 2.73; O -1.24 0.43 3.07; O 2.48 -1.94 -1.33", "imaginary_wavenumber_cm⁻¹": 478}, "end": {"hydrogen_is": "a hydroxyl", "hydrogen": [{"nearest_O_Å": 0.983, "next_O_Å": 1.81, "between_those_O_Å": 2.56, "nearest_O's_metals": "In at 2.19 Å (6 O), In at 2.22 Å (6 O), In at 2.27 Å (6 O)", "Bader_charge_e": 0.58}]}, "end_over_the_start_eV": {"r²SCAN": 0.83, "HSE06": 0.81, "DD-PBE0": 0.81, "HISS": 0.78, "HSE06, relaxed": 0.82}, "barrier_eV": {"HSE06": 1.18, "DD-PBE0": 1.18, "HISS": 1.17, "HSE06, relaxed": 1.17}, "barrier's_range_across_methods": {"eV": 0.01, "percent_of_their_mean": 1}, "zero-point_change_eV": -0.02, "rates": {"100 °C": {"prefactor_THz": 22.0, "log10_of_the_rate_per_second": {"r²SCAN": -2.6, "HSE06": -2.5, "DD-PBE0": -2.6, "HISS": -2.5, "HSE06, relaxed": -2.5}, "range_in_decades": 0.1}, "250 °C": {"prefactor_THz": 24.0, "log10_of_the_rate_per_second": {"r²SCAN": 2.0, "HSE06": 2.1, "DD-PBE0": 2.0, "HISS": 2.1, "HSE06, relaxed": 2.1}, "range_in_decades": 0.1, "H's_rate_over_D's": 1.2}, "400 °C": {"prefactor_THz": 27.0, "log10_of_the_rate_per_second": {"r²SCAN": 4.6, "HSE06": 4.6, "DD-PBE0": 4.6, "HISS": 4.7, "HSE06, relaxed": 4.6}, "range_in_decades": 0.0, "H's_rate_over_D's": 1.2}}}, {"hop": "the proton moves to another O", "saddles_on_the_way": 1, "H_moves_Å": [1.44], "film's_change": {"furthest_move": "O by 0.33 Å", "bonds_broken": "1 In–O"}, "saddle": {"its_unstable_mode_moves_most": "H", "hydrogen": [{"nearest_O_Å": 1.211, "between_those_O_Å": 2.44, "nearest_O's_metals": "In at 2.18 Å (6 O), In at 2.27 Å (6 O), In at 2.40 Å (6 O), In at 2.43 Å (6 O)", "Bader_charge_e": 0.61}], "imaginary_wavenumber_cm⁻¹": 1157}, "end": {"hydrogen_is": "a hydroxyl", "hydrogen": [{"nearest_O_Å": 0.994, "next_O_Å": 1.84, "between_those_O_Å": 2.69, "nearest_O's_metals": "In at 2.24 Å (6 O), In at 2.26 Å (6 O), In at 2.41 Å (6 O), In at 2.46 Å (6 O)", "Bader_charge_e": 0.62}]}, "end_over_the_start_eV": {"r²SCAN": 1.03, "HSE06": 1.01, "DD-PBE0": 1.01, "HISS": 1.01, "HSE06, relaxed": 1.01}, "barrier_eV": {"HSE06": 1.22, "DD-PBE0": 1.22, "HISS": 1.31, "HSE06, relaxed": 1.22}, "barrier's_range_across_methods": {"eV": 0.12, "percent_of_their_mean": 10}, "zero-point_change_eV": -0.12, "rates": {"100 °C": {"prefactor_THz": 770.0, "log10_of_the_rate_per_second": {"r²SCAN": -1.2, "HSE06": -1.6, "DD-PBE0": -1.6, "HISS": -2.8, "HSE06, relaxed": -1.6}, "range_in_decades": 1.6, "H's_rate_over_D's": 2.9}, "250 °C": {"prefactor_THz": 290.0, "log10_of_the_rate_per_second": {"r²SCAN": 3.0, "HSE06": 2.7, "DD-PBE0": 2.7, "HISS": 1.8, "HSE06, relaxed": 2.7}, "range_in_decades": 1.2, "H's_rate_over_D's": 2.2}, "400 °C": {"prefactor_THz": 180.0, "log10_of_the_rate_per_second": {"r²SCAN": 5.3, "HSE06": 5.1, "DD-PBE0": 5.1, "HISS": 4.4, "HSE06, relaxed": 5.1}, "range_in_decades": 0.9, "H's_rate_over_D's": 1.9}}}, {"hop": "the proton moves to another O", "saddles_on_the_way": 2, "at_the_highest": "H turns on its O", "H_moves_Å": [0.45], "film's_change": {"furthest_move": "O by 0.87 Å", "move_over_0.5_Å": "1 O", "bonds_broken": "2 In–O", "bonds_made": "1 La–O"}, "saddle": {"its_unstable_mode_moves_most": "H", "hydrogen": [{"nearest_O_Å": 0.97, "next_O_Å": 2.04, "between_those_O_Å": 2.87, "nearest_O's_metals": "In at 2.13 Å (5 O), In at 2.23 Å (6 O)", "Bader_charge_e": 0.56}], "atoms_within_3.5_Å_of_the_moving_H_xyz": "H 0.00 0.00 0.00; O -0.84 -0.19 0.44; O 1.91 0.64 0.32; O -0.12 0.05 -2.23; In 1.63 -1.40 0.66; In -1.68 1.10 -1.17; In -2.12 -1.84 0.01; O 1.31 -0.76 2.74; In 2.01 0.15 -2.42; O 2.31 -1.70 -1.33; In 1.49 2.79 -0.14; O 0.30 -3.00 1.00; O -0.46 3.02 -1.01; O -2.58 2.12 0.61; O -3.05 -0.57 -1.48", "imaginary_wavenumber_cm⁻¹": 385}, "end": {"hydrogen_is": "a hydroxyl", "hydrogen": [{"nearest_O_Å": 1.061, "next_O_Å": 1.44, "between_those_O_Å": 2.5, "nearest_O's_metals": "In at 2.10 Å (5 O), In at 2.16 Å (6 O), La at 2.58 Å (8 O)", "Bader_charge_e": 0.63}]}, "end_over_the_start_eV": {"r²SCAN": 0.15, "HSE06": 0.17, "DD-PBE0": 0.17, "HISS": 0.2, "HSE06, relaxed": 0.19}, "barrier's_range_across_methods": {"eV": 0.01, "percent_of_their_mean": 1}, "zero-point_change_eV": -0.01, "rates": {"100 °C": {"prefactor_THz": 16.0, "log10_of_the_rate_per_second": {"r²SCAN": -4.2, "HSE06": -4.1, "DD-PBE0": -4.1, "HISS": -4.3, "HSE06, relaxed": -4.3}, "range_in_decades": 0.2, "H's_rate_over_D's": 1.2}, "250 °C": {"prefactor_THz": 18.0, "log10_of_the_rate_per_second": {"r²SCAN": 0.9, "HSE06": 0.9, "DD-PBE0": 0.9, "HISS": 0.8, "HSE06, relaxed": 0.8}, "range_in_decades": 0.1, "H's_rate_over_D's": 1.2}, "400 °C": {"prefactor_THz": 20.0, "log10_of_the_rate_per_second": {"r²SCAN": 3.7, "HSE06": 3.7, "DD-PBE0": 3.7, "HISS": 3.6, "HSE06, relaxed": 3.6}, "range_in_decades": 0.1, "H's_rate_over_D's": 1.2}}}]}, {"charge": "−1", "start": {"hydrogen_is": "H on metal", "hydrogen": [{"nearest_O_Å": 2.344, "its_metals": "In at 1.79 Å (5 O), In at 2.11 Å (5 O), La at 2.64 Å (8 O)", "Bader_charge_e": -0.43}]}, "search": "43 relaxations at neighbouring places, 19 NEBs and 22 saddles", "ionising": "It can give electrons to the conduction band, as it becomes a hydroxyl. In r²SCAN the lowest such way found has its top 0.65 eV over the start. That is only an upper bound, and has no rate, since the band lies well over its true edge at this k-point.", "hops": [{"hop": "H moves among the metals", "saddles_on_the_way": 1, "H_moves_Å": [1.81], "film's_change": {"furthest_move": "O by 1.19 Å", "move_over_0.5_Å": "2 O and 1 In", "bonds_broken": "2 In–O and 1 La–O", "bonds_made": "2 In–O and 1 La–O"}, "saddle": {"its_unstable_mode_moves_most": "O", "hydrogen": [{"nearest_O_Å": 2.341, "its_metals": "In at 1.81 Å (5 O), In at 1.94 Å (4 O), La at 2.72 Å (8 O)", "Bader_charge_e": -0.45}], "moving_O's_metals": "In at 2.17 Å (6 O), In at 2.24 Å (5 O), La at 2.46 Å (8 O), In at 2.59 Å (7 O), La at 2.92 Å (8 O)", "imaginary_wavenumber_cm⁻¹": 98}, "end": {"hydrogen_is": "H on metal", "hydrogen": [{"nearest_O_Å": 2.142, "its_metals": "In at 1.78 Å (4 O), In at 2.03 Å (5 O), La at 2.47 Å (7 O)", "Bader_charge_e": -0.47}]}, "end_over_the_start_eV": {"r²SCAN": 0.17, "HSE06": 0.19, "DD-PBE0": 0.18, "HISS": 0.19, "HSE06, relaxed": 0.16}, "barrier_eV": {"HSE06": 0.37, "DD-PBE0": 0.37, "HISS": 0.4, "HSE06, relaxed": 0.37}, "barrier's_range_across_methods": {"eV": 0.08, "percent_of_their_mean": 21}, "zero-point_change_eV": -0.03, "rates": {"100 °C": {"prefactor_THz": 23.0, "log10_of_the_rate_per_second": {"r²SCAN": 9.0, "HSE06": 8.3, "DD-PBE0": 8.4, "HISS": 7.9, "HSE06, relaxed": 8.4}, "range_in_decades": 1.1, "H's_rate_over_D's": 1.0}, "250 °C": {"prefactor_THz": 22.0, "log10_of_the_rate_per_second": {"r²SCAN": 10.2, "HSE06": 9.8, "DD-PBE0": 9.8, "HISS": 9.5, "HSE06, relaxed": 9.8}, "range_in_decades": 0.8, "H's_rate_over_D's": 1.0}, "400 °C": {"prefactor_THz": 22.0, "log10_of_the_rate_per_second": {"r²SCAN": 10.9, "HSE06": 10.5, "DD-PBE0": 10.6, "HISS": 10.3, "HSE06, relaxed": 10.6}, "range_in_decades": 0.6, "H's_rate_over_D's": 1.0}}}, {"hop": "H moves among the metals", "saddles_on_the_way": 2, "H_moves_Å": [3.53], "film's_change": {"furthest_move": "O by 1.27 Å", "move_over_0.5_Å": "3 O", "bonds_broken": "2 In–O", "bonds_made": "1 In–O and 1 La–O"}, "saddle": {"its_unstable_mode_moves_most": "H", "hydrogen": [{"nearest_O_Å": 2.022, "its_metals": "In at 1.73 Å (4 O), La at 2.68 Å (7 O)", "Bader_charge_e": -0.37}], "atoms_within_3.5_Å_of_the_moving_H_xyz": "H 0.00 0.00 0.00; In 0.87 -0.57 -1.38; O 0.61 1.23 1.48; O -2.43 0.04 0.61; O -1.09 -0.03 -2.27; In -1.42 -2.02 0.64; La -1.72 1.90 -0.80; O 0.37 -2.58 -0.83; In -1.31 0.76 2.31; O 2.71 -0.78 -0.14; O -0.75 -1.34 2.50; In 1.93 2.45 0.40; La 1.83 -0.40 2.56; O 0.23 3.20 -0.55", "imaginary_wavenumber_cm⁻¹": 217}, "end": {"hydrogen_is": "H on metal", "hydrogen": [{"nearest_O_Å": 2.403, "its_metals": "In at 1.80 Å (5 O), In at 1.91 Å (5 O)", "Bader_charge_e": -0.45}]}, "end_over_the_start_eV": {"r²SCAN": -0.23, "HSE06": -0.2, "DD-PBE0": -0.2, "HISS": -0.23, "HSE06, relaxed": -0.21}, "barrier_eV": {"HSE06": 0.92, "DD-PBE0": 0.92, "HISS": 0.98, "HSE06, relaxed": 0.89}, "barrier's_range_across_methods": {"eV": 0.1, "percent_of_their_mean": 10}, "zero-point_change_eV": -0.05, "rates": {"100 °C": {"prefactor_THz": 55.0, "log10_of_the_rate_per_second": {"r²SCAN": 1.6, "HSE06": 1.4, "DD-PBE0": 1.4, "HISS": 0.4, "HSE06, relaxed": 1.7}, "H's_rate_over_D's": 1.4}, "250 °C": {"prefactor_THz": 44.0, "log10_of_the_rate_per_second": {"r²SCAN": 5.0, "HSE06": 4.8, "DD-PBE0": 4.8, "HISS": 4.2, "HSE06, relaxed": 5.1}, "range_in_decades": 0.9}, "400 °C": {"prefactor_THz": 41.0, "log10_of_the_rate_per_second": {"r²SCAN": 6.9, "HSE06": 6.8, "DD-PBE0": 6.7, "HISS": 6.2, "HSE06, relaxed": 6.9}, "range_in_decades": 0.7, "H's_rate_over_D's": 1.2}}}]}], "note_on_the_runs": "A run of rough relaxations has up to four, with the time of all and the steps of the longest.", "run_times": ["rough r²SCAN relaxations of a search, in our DFT code, 22 runs (151 atoms): 157 to 2,384 s each on 4 vCPUs (AMD EPYC, Intel Xeon).", "rough r²SCAN bands, with their saddles and descents, in our DFT code, 76 runs (151 atoms): 134 to 7,886 s each on 4 vCPUs (AMD EPYC, Intel Xeon).", "r²SCAN saddle search and single point, in our DFT code, 5 runs (151 atoms): 302 to 625 s each on 8 vCPUs (AMD EPYC, Intel Xeon).", "single points in HSE06, DD-PBE0, HISS, with the search for lower states, in our DFT code, 10 runs (151 atoms): 579 to 1,223 s each on 16 vCPUs (AMD EPYC, Intel Xeon).", "HSE06 saddle search and single point, in our DFT code, 5 runs (151 atoms): 567 to 2,032 s each on 16 vCPUs (AMD EPYC, Intel Xeon).", "r²SCAN relaxation and single point, in our DFT code, 6 runs (151 atoms): 251 to 612 s each on 8 vCPUs (AMD EPYC, Intel Xeon).", "HSE06 relaxation and single point, in our DFT code, 5 runs (151 atoms): 358 to 730 s each on 16 vCPUs (AMD EPYC, Intel Xeon).", "the whole cell's rough r²SCAN force constants, by finite differences, in our DFT code, 7 runs (151 atoms): 152 to 193 s each on one H100.", "single points in r²SCAN, HSE06, DD-PBE0, HISS, with the search for lower states, in our DFT code, 2 runs (151 atoms): 40 to 42 s each on one H100."]}